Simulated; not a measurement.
{"what": "The passage of one Ca atom through monolayer 1H-WS₂ with two neighbouring empty S columns.", "series": ["Metals through monolayer 1H-WS₂ with two neighbouring empty S columns (the metal changes)", "Ca through openings in monolayer 1H-WS₂ (the opening changes)"], "method": "Plane-wave PAW DFT in our DFT code, with a smooth cutoff about 330 eV, Gaussian smearing of 0.01 eV, a dipole correction and a search for lower electronic states at each minimum and top. Structures, and every value that names no other method, are from r²SCAN+rVV10 on Γ alone, at its own lattice constant. The values of HSE06+rVV10, rev-vdW-DF2, RPBE are single points at those structures, and not their own minima or saddles. HSE06's rVV10 has our DFT code's own fitted damping. RPBE has no dispersion. Each value under energies includes the change that r²SCAN+rVV10 gave on a Γ-centred 3×3 k-mesh. The periodic cell is neutral, with one guest, and the sheet free-standing, with no substrate, metal film or field. Energies are static, with no zero-point or thermal terms, and with collinear spin and no spin–orbit coupling.", "search": "The learned potential PET-MAD-S 1.6 proposed the structures: it dropped the atom on up to ten spots of each face (or of one, where they're alike) and put it at 16 random places in the sheet, all within 3.0 Å of the defect's middle, and relaxed 14 ways through, of which 1 had its minima relaxed in DFT. The minima and tops given here were then relaxed in r²SCAN+rVV10, with every atom free and the cell fixed, the tops by a climbing elastic band. The atom was also dropped into the widest channel in r²SCAN+rVV10 itself. The path is the lowest over all those hops, which may be joined through copies by symmetry. Hops that looked far lower than the highest weren't climbed. No path was tried on which the atom stays behind in place of one of the sheet's, so a lower route may exist.", "lab_check": "The barriers are unchecked, as we found no measured one for a metal's passage through a known opening. Against related measurements, mostly on supported sheets or bulk crystals, r²SCAN+rVV10 missed two of our marks. Taking a top under the free atom's energy plus 0.3 eV as passable, it gave 4 of 5 reported outcomes (3 of them inferred with DFT's help), but not the only one that was blocked, Au at bilayer silica. For K on graphene it gave a binding 46% (0.46 eV) stronger, and a height just over 7% lower, than those on graphite, against marks of 25% and 7%. It met our marks on 6 bond lengths in graphene's holes (1.2% off on average; 4 are EXAFS fits of N-doped carbon powders) and on adatoms' sites and magnetism (5 of 6 right, but not Co's site).", "known_errors": "The search can miss a lower path or minimum. A second one, with other random starts and twice the effort, moved 5 of 58 random cases' barriers by over 0.1 eV: one down by 0.4 eV (53%), and four up by 8 to 14%. Another learned potential led DFT to a barrier over 0.1 eV lower in 2 of 27 (by 4 to 5%), and to such a deeper minimum in 1 of 28 (by 7% of its binding). Cells about twice as large moved 10 barriers by 0.05 eV on average (1.5% of their mean, but 45% of the smallest), and their binding energies by up to 7%, though the cases that depend most on the k-mesh weren't among them. In 4 cases VASP, on the same structures, differed by up to 0.02 eV in the barrier (at most 8%) and up to 0.13 eV in the binding energy (29% of that one).", "definitions": "A minimum counts if the guest has pulled none of the sheet's atoms from its place and lies within 3.8 Å of the defect's axis, or else only where no other was found. A landing is the lowest such one that an atom dropped from that side relaxed into, which can lie within the sheet, or at which the proposed paths stopped at over 2.1 Å from the middle on that side, if the way from there has the same top. A barrier is the path's top over that landing, so it leaves out the energy to get away again afterwards. The binding energy is the free atom's and the empty sheet's, less that of the deepest minimum that counts, which needn't lie on the path. A height is over the sheet's middle plane, as that lies about the atom. The solid metal is fcc Ca.", "empty_sheet": {"cell": "W27S50", "unstrained_lattice_constant_A": 3.17, "faces_are_alike": true, "widest_straight_channel_radius_to_the_nuclei_A": 1.65, "cell_moment_muB": {"r²SCAN+rVV10": 0.0, "HSE06+rVV10": 0.0, "rev-vdW-DF2": 0.0, "RPBE": 0.0}, "highest_filled_and_lowest_empty_level_from_the_upper_vacuum_eV": {"r²SCAN+rVV10": [-5.85, -5.03], "HSE06+rVV10": [-6.12, -4.89]}, "about": "This is the lowest form that was found from starts near the plain cut. One whose atoms have hopped to other sites could be lower.", "largest_move_as_the_opening_relaxed_A": 0.28}, "free_atom_moment_muB": {"r²SCAN+rVV10": 0.0, "HSE06+rVV10": 0.0, "rev-vdW-DF2": 0.0, "RPBE": 0.0}, "outcome": "In r²SCAN+rVV10 the cell's moment is 0 μB at the upper landing and 2 at the top, so the barrier assumes that the spin changes freely on the way.", "energies": {"barrier_from_above_eV": {"r²SCAN+rVV10": 4.2, "HSE06+rVV10": 4.06, "rev-vdW-DF2": 4.39, "RPBE": 4.7}, "binding_energy_eV": {"r²SCAN+rVV10": 4.05, "HSE06+rVV10": 3.95, "rev-vdW-DF2": 3.52, "RPBE": 2.95}, "top_over_the_free_atom_eV": {"r²SCAN+rVV10": 0.15, "HSE06+rVV10": 0.11, "rev-vdW-DF2": 0.87, "RPBE": 1.75}, "deepest_minimum_over_the_solid_metal_eV": {"r²SCAN+rVV10": -1.81}, "top_over_the_solid_metal_eV": {"r²SCAN+rVV10": 2.39}, "deepest_minimum_over_an_adatom_on_the_perfect_sheet_eV": {"r²SCAN+rVV10": -2.83, "HSE06+rVV10": -2.99, "rev-vdW-DF2": -2.66, "RPBE": -2.7}, "top_over_an_adatom_on_the_perfect_sheet_eV": {"r²SCAN+rVV10": 1.37, "HSE06+rVV10": 1.07, "rev-vdW-DF2": 1.73, "RPBE": 2.0}}, "agreement": {"barrier_from_above": "The 4 functionals span 0.64 eV (15% of r²SCAN+rVV10's value), and agree on the sign.", "binding_energy": "The 4 functionals span 1.10 eV (27% of r²SCAN+rVV10's value), and agree on the sign.", "top_over_the_free_atom": "The 4 functionals span 1.64 eV (1093% of r²SCAN+rVV10's value), and agree on the sign."}, "rates": {"about": "log₁₀ of the passages a second of an atom at the upper landing, by Arrhenius's law with an assumed, and not calculated, attempt frequency of 10¹³ per second. It leaves out getting away on the far side, and the atom's leaving by easier ways.", "at_100_C": {"r²SCAN+rVV10": -43.7, "HSE06+rVV10": -41.8, "rev-vdW-DF2": -46.3, "RPBE": -50.5, "spread_in_decades": 8.6}, "at_400_C": {"r²SCAN+rVV10": -18.4, "HSE06+rVV10": -17.4, "rev-vdW-DF2": -19.9, "RPBE": -22.2, "spread_in_decades": 4.8}}, "landing_from_above": {"height_A": 2.54, "nearest_neighbours_A": {"S": [2.82, 2.89], "W": [3.08, 3.09, 3.3]}, "guest_hirshfeld_moment_muB": 0.0, "guest_bader_charge_e": 1.47, "largest_move_of_a_sheet_atom_A": 0.34, "cell_moment_muB": {"r²SCAN+rVV10": 0.0, "HSE06+rVV10": 0.0, "rev-vdW-DF2": 0.0, "RPBE": 0.0}, "highest_filled_and_lowest_empty_level_from_the_upper_vacuum_eV": {"r²SCAN+rVV10": [-4.83, -4.06], "HSE06+rVV10": [-5.12, -3.9]}}, "top_of_the_path": {"height_A": 0.0, "nearest_neighbours_A": {"W": [2.71, 2.73, 2.96, 3.19], "S": [3.0, 3.0, 3.01, 3.01]}, "guest_hirshfeld_moment_muB": 0.16, "guest_bader_charge_e": 1.33, "sheet_bonds_opened": ["S–W from 2.51 to 5.45 Å", "S–W from 2.51 to 5.45 Å"], "sheet_bonds_made": ["S–W from 3.65 to 2.42 Å", "S–W from 3.65 to 2.42 Å", "S–W from 4.09 to 2.56 Å", "S–W from 4.09 to 2.56 Å"], "largest_move_of_a_sheet_atom_A": 1.67, "cell_moment_muB": {"r²SCAN+rVV10": 2.0, "HSE06+rVV10": 2.0, "rev-vdW-DF2": 0.0, "RPBE": 0.0}, "highest_filled_and_lowest_empty_level_from_the_upper_vacuum_eV": {"r²SCAN+rVV10": [-5.17, -4.76], "HSE06+rVV10": [-5.49, -4.67]}, "energy_of_bending_the_sheet_alone_eV": 3.4}, "path": {"about": "From above to below, in r²SCAN+rVV10, without the finer mesh. Energies count from the landing from above, and the images' include the smearing's entropy.", "steps": [{"minimum_eV": 0.0, "height_A": 2.54, "nearest_neighbours_A": {"S": [2.82, 2.89], "W": [3.08, 3.09, 3.3]}}, {"hop": "not climbed, as it looked far lower than the highest"}, {"minimum_eV": 0.61, "height_A": 2.63, "nearest_neighbours_A": {"S": [2.6, 2.74, 2.89], "W": [3.03, 3.45]}}, {"hop": "not climbed, as it looked far lower than the highest"}, {"minimum_eV": 0.9, "height_A": 2.45, "nearest_neighbours_A": {"S": [2.63, 2.79, 2.96], "W": [2.97, 3.53, 3.54]}}, {"hop": "climbed", "top_eV": 4.12, "images_height_A": [2.45, 2.11, 1.86, 0.86, 0.0, -0.95, -1.65, -2.14, -2.45], "images_eV": [0.9, 1.74, 2.66, 3.79, 4.13, 3.7, 2.85, 1.48, 0.9], "images_cell_moment_muB": [0.0, 0.0, 0.0, 0.0, 0.0, 0.0, 0.0, 0.0, 0.0]}, {"minimum_eV": 0.9, "height_A": -2.45, "nearest_neighbours_A": {"S": [2.63, 2.79, 2.96], "W": [2.97, 3.53, 3.54]}}, {"hop": "not climbed, as it looked far lower than the highest"}, {"minimum_eV": 0.61, "height_A": -2.63, "nearest_neighbours_A": {"S": [2.6, 2.74, 2.89], "W": [3.03, 3.45]}}, {"hop": "not climbed, as it looked far lower than the highest"}, {"minimum_eV": 0.0, "height_A": -2.54, "nearest_neighbours_A": {"S": [2.82, 2.89], "W": [3.08, 3.09, 3.3]}}], "crosses_this_far_from_the_axis_A": 3.4}, "structures": {"about": "Cartesian positions in Å, from r²SCAN+rVV10, of the guest and of 24 of the sheet's atoms about its way.", "cell": [[14.265, 8.236, 0.0], [-14.265, 8.236, 0.0], [0.0, 0.0, 17.0]], "empty": ["W 3.91 -3.17 0.00", "W 2.15 -0.56 0.00", "S 3.81 -1.35 1.55", "S 3.81 -1.35 -1.55", "W 5.47 -0.45 0.00", "W -0.69 -0.40 0.00", "W -2.21 2.18 0.00", "S -2.34 4.01 1.55", "S -2.34 4.01 -1.55", "W 0.59 2.14 0.00", "S 2.17 1.25 1.56", "S 2.17 1.25 -1.56", "W -0.79 4.97 0.00", "S 0.74 3.97 1.55", "S 0.74 3.97 -1.55", "W 3.87 2.24 0.00", "S 5.49 1.37 1.55", "S 5.49 1.37 -1.55", "W 2.35 4.97 0.00", "S 3.93 4.07 1.55", "S 3.93 4.07 -1.55", "W 0.79 -3.00 0.00", "S -2.14 -1.23 1.59", "S -2.14 -1.23 -1.59"], "landing_from_above": ["Ca -0.60 0.90 2.50", "W 3.90 -3.17 0.01", "W 2.13 -0.52 0.03", "S 3.82 -1.36 1.58", "S 3.80 -1.33 -1.52", "W 5.47 -0.46 0.03", "W -0.54 -0.65 -0.16", "W -2.15 2.28 -0.06", "S -2.32 4.05 1.53", "S -2.34 4.08 -1.59", "W 0.55 2.25 -0.01", "S 2.13 1.29 1.61", "S 2.15 1.26 -1.53", "W -0.79 5.03 -0.02", "S 0.72 4.04 1.56", "S 0.75 4.04 -1.57", "W 3.86 2.25 0.04", "S 5.48 1.37 1.58", "S 5.46 1.37 -1.52", "W 2.35 4.99 0.01", "S 3.92 4.09 1.58", "S 3.93 4.06 -1.53", "W 0.74 -3.05 -0.03", "S -2.09 -1.28 1.51", "S -2.21 -1.35 -1.65"], "top_of_the_path": ["Ca 2.73 1.97 0.00", "W 3.94 -3.13 0.00", "W 1.99 -0.90 0.00", "S 3.80 -1.25 1.56", "S 3.80 -1.25 -1.56", "W 5.57 -0.48 0.00", "W -0.65 -0.74 0.00", "W -2.35 2.41 0.00", "S -2.35 4.13 1.61", "S -2.35 4.13 -1.61", "W 0.02 2.15 0.00", "S 0.70 0.46 1.62", "S 0.70 0.46 -1.62", "W -0.78 5.01 0.00", "S 0.76 3.92 1.53", "S 0.76 3.92 -1.53", "W 5.27 2.97 0.00", "S 5.78 1.28 1.60", "S 5.78 1.28 -1.60", "W 2.31 5.13 0.00", "S 3.92 4.24 1.56", "S 3.92 4.24 -1.56", "W 0.85 -3.15 0.00", "S -2.31 -1.35 1.59", "S -2.31 -1.35 -1.59"]}, "run_times": ["relaxation with r²SCAN+rVV10 in our DFT code (3 atoms): 5 s on 8 vCPUs (AMD EPYC).", "starting structures, relaxed by the learned potential PET-MAD-S 1.6 (77 atoms): 58 s on 4 vCPUs (AMD EPYC).", "r²SCAN+rVV10 relaxations in our DFT code, with searches for lower electronic states, 24 runs (77 to 78 atoms): 67 to 645 s each on 16 vCPUs (AMD EPYC, Intel Xeon).", "a search for resting places and paths, by the learned potential PET-MAD-S 1.6 (78 atoms): 737 s on 8 vCPUs (Intel Xeon).", "r²SCAN+rVV10 climbing elastic band in our DFT code, with a search for lower electronic states at its top (78 atoms): 808 s on 16 vCPUs (AMD EPYC).", "single points in our DFT code, with searches for lower electronic states, by r²SCAN+rVV10, rev-vdW-DF2, RPBE, 4 runs (1 to 78 atoms): 56 to 984 s each on 16 vCPUs (AMD EPYC, AMD EPYC 9755, Intel Xeon).", "HSE06+rVV10 single point in our DFT code, started from r²SCAN+rVV10's, with searches for lower electronic states, 2 runs (78 atoms): 39 to 40 s each on one H100.", "single points in our DFT code, with searches for lower electronic states, by r²SCAN+rVV10 (77 atoms): 75 s on 16 vCPUs (AMD EPYC).", "HSE06+rVV10 single point in our DFT code, started from r²SCAN+rVV10's, with searches for lower electronic states, 2 runs (1 to 77 atoms): 23 to 27 s each on one H200.", "r²SCAN+rVV10 relaxation of the solid metal in our DFT code (1 atoms): 32 s on 8 vCPUs (AMD EPYC)."]}